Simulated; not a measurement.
{"formula": "La2PtAl", "space_group": "Amm2", "property": "Bader charges", "method": {"name": "r²SCAN, with Bader's analysis of the density", "program": "our DFT code", "known_error": "In our tests on over 100 crystals, our DFT code's and VASP's mean charges of an element differed by 0.01 e in the median, and by about 0.3 e at most, in perchlorates, where our DFT code's match a calculation with all the electrons."}, "notes": ["A Bader charge is not an oxidation state: in a salt it's usually smaller, and in an alloy it also counts how the atoms share the space.", "Our own script averages the atoms' charges, and gives any maximum of the density on a bond between two like atoms of a non-metal or metalloid to those atoms.", "Electrons between the atoms, as in an electride, count as an atom's unless the density has a maximum there.", "The values leave out spin–orbit coupling."], "caution": "The crystal's structure or ground state is in some doubt; see the notes after the results.", "values": {"mean_charges_e": {"La": 1.24, "Pt": -2.53, "Al": 0.04}, "mean_basin_volumes_Å3": {"La": 25.9, "Pt": 35.4, "Al": 21.6}}, "structure": {"cell": {"a": 4.398, "b": 4.704, "c": 10.51}, "sites": [["La", "2a", 0, 0, 0], ["La", "2b", 0.5, 0, 0.2966], ["Pt", "2a", 0, 0, 0.7188], ["Al", "2b", 0.5, 0, 0.5975]], "relaxed_in": "r²SCAN", "starting_structure": "a calculated one from the Alexandria database"}, "ground_state": {"method": "r²SCAN", "program": "our DFT code", "energy_above_hull_meV_per_atom": 73, "magnetic_order": "ferromagnetic", "kind_of_order_is_decided_in_this_method": false}, "notes_on_the_results": {"notes": ["The remaining notes are on the crystal's structure and ground state.", "The magnetic order is undecided, since the lowest states are too close to rank with confidence. DFT often gives a metal weak moments that the real one lacks, so this one's may not be real."]}, "run_times": {"this_property": ["Our DFT code, r²SCAN single point with Bader charges (4 atoms, 2,048 k-points, spin-polarised): 58 s on 16 vCPUs (AMD EPYC)."]}}